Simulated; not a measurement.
{"material": "amorphous Sb₃₉Ge₂₂Te₃₉", "family": "selector and phase-change alloys", "design": {"base": "Sb", "second": "Ge", "second_percent": 22, "third": "Te", "third_percent": 39, "fourth": null, "fourth_percent": 0}, "nominal_atomic_percent": {"Ge": 22.0, "Sb": 39.0, "Te": 39.0}, "method": "One cell of this glass, which learned potentials quenched from the melt and DFT then relaxed. One cell's values scatter about the glass's. The melts were cooled under a load, which was chosen to bring six trial glasses near their measured densities. So fast a quench leaves more disorder than a real glass has, and the composition may really crystallise or unmix. VASP then calculated the cells in r²SCAN+rVV10 at one k-point, without spin. A cell counts as relaxed if no force is over 0.15 eV/Å. A learned potential proposes how the ions follow a strain or a field, and directions in which it slides are pinned. That can leave one cell's modulus a fifth too high. The moduli are Voigt's averages, an upper bound. Neighbours are counted within 0.4 Å of the sum of their covalent radii but not across four-membered rings, and their means are over the atoms. The mean bond length averages each kind of bond's median. The formation energy is from the elements' crystals and molecules, whose runs had their own cutoff and k-meshes, with no correction. The electrons' responses are plain r²SCAN's. The spectrum is of independent electrons on a finer mesh, with the empty bands raised by HSE06's shift. Tauc's line is fitted where α is 100,000 to 400,000 per cm. The index is at 1550 nm, from that spectrum alone. The index leaves out the defects' absorption, below the Tauc gap or under 0.25 eV in r²SCAN. A nearly gapless cell's index can be a fifth from the others'.", "check_against_measurements": {"summary": "Against measurements on chalcogenide films and glasses, this method's mean error, and its root-mean-square error in a change, were: density 3% low and 4% (32 cases, and 1 with no value); Young's modulus 14% low and 20% (32 cases); index 7% high and 11% (18 cases); dielectric constant κ 4% high and 24% (8 cases, and 2 with no value); Tauc gap 22% low and 29% (27 cases). Over amorphous materials of all sorts, they were 1% high and 2% for 50 bond lengths, and 1% high and 13% for 53 coordination numbers. Between like materials the Tauc gap did no better than predicting no change. There were too few cases to judge dielectric constant κ. No formation energy or thermal conductivity was compared.", "properties": {"density": {"bar": "met", "least_change_taken_as_resolved": "10%"}, "Young's modulus": {"bar": "missed, with an error in a change of 20%, against a bar of 13% and 44% for predicting no change", "least_change_taken_as_resolved": "22%"}, "refractive index": {"bar": "missed, with an error in a change of 11%, against a bar of 3.5% and 22% for predicting no change", "least_change_taken_as_resolved": "13%"}, "mean bond length": {"bar": "missed, with an error in a change of 2.7% among films, against a bar of 2% and 22% for predicting no change", "least_change_taken_as_resolved": "4%"}, "mean coordination number": {"bar": "missed, with an error in a change of 13% (15% among films), against a bar of 10% and 69% for predicting no change", "least_change_taken_as_resolved": "17%"}}, "failed": {"Tauc gap, between like materials": "an error in a change of 29%, against a bar of 9% and 24% for predicting no change"}}, "atoms_in_the_cell": {"Ge": 22, "Sb": 40, "Te": 40}, "density_g_per_cm3": 5.707, "youngs_modulus_gpa": 23.134, "mean_coordination": 2.882, "mean_bond_length_angstrom": 2.779, "formation_energy_ev_per_atom": 0.071, "bulk_modulus_gpa": 17.641, "shear_modulus_gpa": 9.026, "failures": [], "structure_from_the_learned_potential": {"cubic_cell_side_angstrom": 14.685, "positions_angstrom": {"Ge": [[2.661, 1.464, 5.674], [1.855, 8.995, 1.362], [4.719, 14.208, 14.565], [14.255, 14.495, 4.112], [13.447, 2.165, 12.442], [0.651, 9.575, 5.015], [5.853, 6.334, 0.114], [12.59, 12.707, 4.727], [11.402, 6.289, 4.313], [3.809, 12.717, 12.777], [8.051, 4.053, 4.273], [5.854, 1.67, 14.065], [7.63, 0.811, 12.611], [1.843, 13.969, 4.94], [7.852, 14.329, 8.108], [9.473, 7.776, 4.952], [11.726, 8.094, 13.644], [3.215, 10.065, 4.744], [1.104, 8.085, 9.073], [13.28, 10.069, 10.848], [11.758, 6.746, 8.429], [4.657, 0.53, 9.71]], "Sb": [[7.657, 5.276, 8.795], [6.864, 2.604, 6.12], [10.755, 13.362, 10.599], [3.29, 12.388, 3.377], [9.01, 4.218, 0.185], [13.455, 12.682, 11.403], [8.011, 9.637, 3.651], [13.255, 0.753, 1.787], [2.241, 6.52, 14.12], [10.687, 3.733, 4.579], [10.474, 1.8, 9.268], [12.741, 6.978, 2.095], [4.697, 7.197, 10.571], [8.881, 12.132, 4.773], [9.347, 2.683, 11.779], [6.601, 13.479, 3.496], [14.488, 6.266, 10.606], [9.803, 11.556, 12.688], [1.41, 4.459, 7.555], [0.484, 13.599, 0.162], [4.854, 1.894, 4.189], [6.97, 3.106, 1.957], [14.022, 4.476, 13.737], [11.001, 2.866, 1.864], [8.162, 6.635, 1.539], [4.904, 7.126, 7.571], [4.886, 11.48, 9.056], [1.313, 3.604, 4.771], [9.562, 10.516, 1.406], [13.784, 3.661, 1.821], [0.822, 0.508, 12.456], [12.324, 9.852, 2.07], [2.056, 2.454, 14.175], [8.492, 6.454, 11.299], [14.396, 14.583, 8.191], [4.029, 4.671, 4.409], [10.752, 11.296, 8.542], [6.441, 12.325, 0.82], [8.593, 0.761, 2.626], [2.71, 0.362, 1.42]], "Te": [[2.15, 1.56, 8.303], [13.485, 1.525, 5.971], [4.277, 4.255, 7.438], [7.129, 8.738, 10.334], [0.641, 7.297, 3.278], [8.778, 8.459, 14.176], [8.684, 13.848, 14.444], [1.878, 11.303, 13.746], [12.227, 10.095, 4.915], [3.916, 4.77, 1.108], [10.862, 9.088, 11.191], [6.43, 4.961, 12.588], [11.305, 1.143, 13.409], [0.714, 11.22, 2.723], [11.499, 5.512, 12.906], [5.291, 13.968, 7.271], [5.19, 9.997, 6.433], [10.887, 13.181, 2.778], [5.704, 11.024, 12.257], [2.294, 5.196, 11.392], [6.987, 13.752, 10.761], [13.19, 6.426, 6.205], [4.456, 8.324, 13.681], [2.114, 7.312, 6.783], [7.185, 6.404, 4.926], [10.203, 4.413, 7.928], [11.59, 13.542, 7.034], [13.848, 9.661, 8.343], [8.989, 0.862, 5.541], [12.377, 11.906, 13.916], [9.644, 8.161, 7.525], [7.006, 2.715, 9.766], [1.144, 12.441, 6.887], [2.841, 13.196, 10.335], [14.547, 8.398, 12.516], [4.21, 8.857, 2.642], [8.067, 11.631, 7.767], [4.103, 2.307, 12.231], [2.951, 9.457, 10.386], [13.15, 2.662, 9.863]]}}, "structure_relaxed_by_dft": {"cubic_cell_side_angstrom": 14.988, "positions_angstrom": {"Ge": [[2.731, 1.459, 5.642], [1.879, 9.052, 1.612], [4.866, 14.446, 14.751], [14.547, 14.783, 4.055], [13.68, 2.233, 12.8], [0.45, 9.702, 5.173], [6.048, 6.507, 0.053], [12.801, 13.021, 4.826], [11.553, 6.508, 4.437], [3.957, 12.886, 13.002], [8.164, 4.173, 4.32], [6.036, 1.633, 14.434], [7.783, 0.795, 12.874], [1.836, 14.244, 4.924], [8.122, 14.649, 8.247], [9.587, 7.946, 5.09], [12.002, 8.216, 13.902], [3.133, 10.361, 5.109], [1.298, 8.345, 9.356], [13.608, 10.184, 11.124], [11.814, 6.593, 8.563], [4.847, 0.675, 9.899]], "Sb": [[7.849, 5.36, 9.05], [7.075, 2.565, 6.195], [11.136, 13.519, 10.837], [3.322, 12.542, 3.479], [9.102, 4.363, 0.172], [13.734, 12.749, 11.881], [8.225, 9.821, 3.576], [13.624, 0.718, 1.648], [2.42, 6.641, 14.512], [10.836, 3.961, 4.553], [10.858, 1.881, 9.578], [12.877, 7.19, 2.176], [4.844, 7.373, 10.427], [8.922, 12.396, 4.699], [9.517, 2.706, 12.042], [6.7, 13.778, 3.317], [14.955, 6.491, 10.865], [9.887, 11.646, 12.689], [1.533, 4.459, 7.645], [0.551, 13.879, 0.207], [5.017, 1.975, 4.273], [7.066, 3.205, 2.019], [14.235, 4.527, 14.128], [11.042, 3.04, 1.877], [8.363, 6.799, 1.52], [4.925, 7.51, 7.447], [5.168, 11.914, 9.431], [1.412, 3.675, 4.83], [9.868, 10.715, 1.442], [13.841, 3.631, 1.857], [0.786, 0.56, 12.806], [12.597, 10.06, 2.205], [2.131, 2.428, 14.532], [8.662, 6.542, 11.579], [14.643, 0.065, 8.185], [4.162, 4.724, 4.649], [11.081, 11.617, 8.638], [6.594, 12.56, 0.693], [8.684, 0.803, 2.51], [2.848, 0.251, 1.368]], "Te": [[2.189, 1.555, 8.27], [13.779, 1.559, 5.882], [4.374, 4.378, 7.59], [7.294, 8.825, 10.622], [0.439, 7.44, 3.426], [9.101, 8.663, 14.496], [8.872, 13.938, 14.521], [2.093, 11.463, 14.057], [12.511, 10.359, 5.042], [4.166, 4.899, 1.073], [11.206, 9.176, 11.381], [6.496, 5.131, 12.79], [11.535, 1.204, 13.742], [0.782, 11.358, 2.818], [11.721, 5.559, 13.317], [5.514, 14.382, 7.474], [5.283, 10.334, 6.709], [10.99, 13.46, 2.932], [5.813, 11.172, 12.382], [2.373, 5.362, 11.745], [7.096, 14.253, 10.845], [13.332, 6.52, 6.373], [4.497, 8.512, 14.242], [2.089, 7.513, 6.974], [7.312, 6.558, 4.93], [10.257, 4.259, 7.995], [11.795, 13.904, 7.12], [14.302, 9.916, 8.638], [9.158, 0.882, 5.374], [12.315, 11.992, 14.188], [9.78, 8.176, 7.696], [7.09, 2.887, 10.114], [1.019, 12.874, 6.975], [3.032, 13.573, 10.583], [14.902, 8.579, 12.822], [4.092, 8.862, 3.117], [8.337, 11.902, 8.096], [4.231, 2.421, 12.656], [3.223, 9.672, 10.691], [13.397, 2.93, 10.244]]}}, "run_times": ["melt and quench on a learned NEP in LAMMPS, and an anneal on PET-MAD-S 1.6, 6 runs (98 to 102 atoms): 1,217 to 1,682 s each on 4 vCPUs (AMD EPYC).", "r²SCAN+rVV10 relaxation in VASP, 6 runs (98 to 102 atoms): 590 to 1,176 s each on 16 vCPUs (AMD EPYC, Intel Xeon).", "r²SCAN response to a field in VASP, 2 runs (98 to 102 atoms): 1,984 to 3,101 s each on 16 vCPUs (Intel Xeon).", "r²SCAN+rVV10 elastic constants in VASP, 6 runs (98 to 102 atoms): 835 to 2,023 s each on 16 vCPUs (AMD EPYC, Intel Xeon).", "HSE06 levels in VASP, 4 runs (98 to 102 atoms): 138 to 380 s each on 16 vCPUs (AMD EPYC).", "r²SCAN optical spectrum in VASP, 4 runs (98 to 102 atoms): 411 to 781 s each on 16 vCPUs (AMD EPYC, Intel Xeon).", "r²SCAN+rVV10 force constants in VASP (102 atoms): 785 s on 16 vCPUs (AMD EPYC).", "r²SCAN response to a field in VASP, with no result, 2 runs: 88 to 117 s each on 16 vCPUs (AMD EPYC)."]}